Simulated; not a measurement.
{"formula": "NaGaOSe", "space_group": "Pmc2_1", "property": "band gap", "method": {"name": "HSE06, without phonons or spin–orbit coupling, but for the values that name the coupling", "program": "dft", "known_error": "In our tests on 150 semiconductors to which it gave 1 to 4 eV, HSE06 missed the measured gap by 0.3 eV on average, and was up to about 1 eV too narrow in ionic ones."}, "notes": ["Coordinates of k are in the reciprocal axes of the conventional cell."], "structure": {"cell": {"a": 3.814, "b": 7.358, "c": 5.7}, "sites": [["Na", "2a", 0, 0.2226, 0], ["Ga", "2b", 0.5, 0.3855, 0.4085], ["O", "2b", 0.5, 0.4038, 0.082], ["Se", "2a", 0, 0.1982, 0.5059]], "relaxed_in": "r²SCAN", "starting_structure": "a calculated one from the Open Quantum Materials Database"}, "values": {"band_gap_eV": 3.32, "gap_type": "indirect", "valence_top_at": "zone-boundary point k = (0, 0.5, 0)", "conduction_bottom_at": "Γ", "least_direct_gap_eV": 3.44, "least_direct_gap_at": "Γ", "band_gap_with_spin_orbit_eV": 3.31}, "ground_state": {"method": "r²SCAN", "program": "dft", "energy_above_hull_meV_per_atom": 9, "band_gap_eV": 2.77, "magnetic_order": "none"}, "notes_on_the_results": {"notes": ["The gap with spin–orbit coupling is HSE06's, less the 0.01 eV that the coupling takes from the gap in r²SCAN on this structure."]}, "run_times": {"this_property": ["HSE06 single point with band energies (8 atoms, 72 k-points, bands at 5 k-points): 13 s on 16 vCPUs (AMD EPYC).", "r²SCAN+SOC single point with band energies (8 atoms, 60 k-points, with a search for the band edges over many further k-points): 15 s on 16 vCPUs (AMD EPYC).", "Together these used 7.5 vCPU-minutes.", "Of these, the runs added for a study of the band edges with spin–orbit coupling (methods run: r²SCAN+SOC) used 4.0 vCPU-minutes.", "A calculation may also rest on runs that weren't added for it."]}}